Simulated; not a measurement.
{"formula": "Nb6GaSb", "space_group": "Pm-3", "property": "electric field gradients and quadrupole couplings", "method": {"name": "r²SCAN", "program": "dft", "known_error": "In our tests on 74 crystals, none a known magnet or with a U, 83 quadrupole couplings lay typically 10% from the measured ones, but small ones can be far off, and in four salts with nearly degenerate d orbitals Fe's Mössbauer splittings were mostly 1.6 to 3 times too large."}, "notes": ["The gradients are for atoms at rest. Vzz is the tensor's principal value of largest size. A coupling is the size of eQVzz/h, for the isotope's tabulated quadrupole moment Q (Stone, IAEA, INDC(NDS)-0833, 2021).", "Spin–orbit coupling is left out, which can move the gradients at and beside Sb. In our tests it moved some heavy elements' by next to nothing, and Bi's in Bi₂Se₃ by over half.", "The gradients are those of the magnetic state, whose order, uneven filling of the orbitals or slight distortion can give a site a gradient or an asymmetry that the structure's symmetry forbids. Where it makes a site's atoms differ, the largest is given. An NQR line leaves out the hyperfine field of that order, which would split it."], "caution": "The crystal's structure or ground state is in some doubt; see the notes after the results.", "values": {"sites": {"Nb": {"Vzz_1e21_V_per_m2": 7.12, "asymmetry": 0.36, "Vzz_axis": "along ⟨100⟩ (towards a neighbouring Nb)", "isotope": "93Nb", "quadrupole_coupling_size_MHz": 55.1, "highest_NQR_line_MHz": 9.08}, "Ga": {"Vzz_1e21_V_per_m2": 0.0}, "Sb": {"Vzz_1e21_V_per_m2": 0.0}}}, "structure": {"cell": {"a": 5.228}, "sites": [["Nb", "6f", 0.2487, 0, 0.5], ["Ga", "1a", 0, 0, 0], ["Sb", "1b", 0.5, 0.5, 0.5]], "relaxed_in": "r²SCAN", "starting_structure": "a calculated one from the Materials Project"}, "ground_state": {"method": "r²SCAN", "program": "dft", "energy_above_hull_meV_per_atom": 43, "magnetic_order": "ferromagnetic", "kind_of_order_is_decided_in_this_method": false}, "notes_on_the_results": {"notes": ["By Löwdin's projections, Nb's d orbitals hold 4.39 electrons, and dxy + dx²−y² − (dxz + dyz)/2 − dz² is −0.06, with z along the axis of Vzz. These counts move charge from anions to cations, so they compare only between sites with like neighbours, and to about 0.03 electron. A positive imbalance makes Vzz more positive, but uneven p orbitals, which aren't counted, often outweigh it.", "The remaining notes are on the crystal's structure and ground state.", "The magnetic order is undecided, since the lowest states are too close to rank with confidence. DFT often gives a metal weak moments that the real one lacks, so this one's may not be real."]}, "run_times": {"this_property": ["r²SCAN single point with electric field gradients, 2 runs (8 atoms, spin-polarised): 26 s (1,372 k-points) and 34 s (2,662 k-points) on 16 vCPUs (AMD EPYC).", "r²SCAN single point (8 atoms, 686 k-points, spin-polarised): 55 s on 4 vCPUs (AMD EPYC).", "Together these used 20 vCPU-minutes."]}}